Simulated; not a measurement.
{"formula": "SrCa2YRh", "space_group": "P4/mmm", "property": "relaxed structure and formation energy", "method": {"name": "r²SCAN", "program": "dft", "known_error": "On alloys and other crystals with few anions or none in our tests, it missed measured formation enthalpies by 0.05 eV per atom and volumes by 1.5% on average. Its competing phases and elements may have used any of our builds. Put on one zero, their energies agreed within 0.13 meV per atom in nine of ten, but about one magnetic run in fifty ended in another state."}, "notes": ["A learned potential took the relaxation's first steps, and DFT finished it. No distortion of lower symmetry was looked for, except any that an order of spins or orbitals brings, so the crystal may be unstable against one.", "In our tests the cohesive energies of 22 transition metals missed by 0.4 eV per atom on average, and a compound carries its elements' errors in proportion.", "The states at the Fermi level are averaged over about 0.1 eV."], "values": {"formation_energy_eV_per_atom": -0.26, "cohesive_energy_eV_per_atom": 3.36, "band_gap_eV": 0.0, "states_at_fermi_level_per_eV_per_atom": 0.53, "unenhanced_sommerfeld_coefficient_mJ_per_K2_per_mol_of_atoms": 1.25, "density_g_per_cm3": 3.38, "volume_Å3_per_atom": 35.33, "magnetic_order": "ferrimagnetic", "kind_of_order_is_decided_in_this_method": true, "net_moment_μB_per_formula_unit": 0.34, "dimensions_of_bonding": 3, "is_polar": false, "nearest_neighbours_Å": {"Y–Rh": 2.67, "Ca–Rh": 2.87, "Sr–Ca": 3.93}, "neighbours": {"Sr": "8 Ca at 3.93 Å and 4 Y at 4.06 Å [cuboctahedron]", "Ca": "2 Rh at 2.87 Å (180° apart), 4 Sr at 3.93 Å and 4 Y at 3.93 Å", "Y": "2 Rh at 2.67 Å (180° apart), 8 Ca at 3.93 Å and 4 Sr at 4.06 Å", "Rh": "2 Y at 2.67 Å and 4 Ca at 2.87 Å"}, "energy_above_hull_meV_per_atom": null}, "structure": {"cell": {"a": 5.747, "c": 5.348}, "sites": [["Sr", "1a", 0, 0, 0], ["Ca", "2e", 0, 0.5, 0.5], ["Y", "1c", 0.5, 0.5, 0], ["Rh", "1d", 0.5, 0.5, 0.5]], "relaxed_in": "r²SCAN", "before_relaxation": {"source": "a calculated one from the Alexandria database", "space_group": "P4/mmm", "cell": {"a": 5.705, "c": 5.42}, "sites": [["Sr", "1a", 0, 0, 0], ["Ca", "2e", 0, 0.5, 0.5], ["Y", "1c", 0.5, 0.5, 0], ["Rh", "1d", 0.5, 0.5, 0.5]]}}, "notes_on_the_results": {"notes": ["The energy above the hull has no value, since the competing phases weren't searched for spins that no one atom holds, which could lower them too. Nor were the elements, so the formation energy may be too low. The crystal's state without spin lies at least 95 meV per atom above the hull, by our list of measured and predicted phases in the same method, and perhaps much more.", "The formation energy is relative to fcc Sr (ferromagnetic in r²SCAN, unlike the real metal; the moments lower that metal by about 8 meV per Sr atom), fcc Ca, hcp Y (ferromagnetic in r²SCAN, unlike the real metal; the moments lower that metal by about 40 meV per Y atom) and fcc Rh.", "The spin density's absolute value adds up to 1.23 μB per formula unit, and the moments within atomic spheres, without their signs, to 0.26. Before it's relaxed, this state lies 1.7 meV per atom below the one without spin, and 1.8 on a finer k-mesh. DFT often gives a metal weak moments that the real one lacks, so this one's may not be real."]}, "run_times": {"relaxation_and_ground_state": ["The learned potential PET-MAD, first guess at the structure, which DFT may not use (5 atoms): 11 s on 4 vCPUs (Intel Xeon).", "r²SCAN single point, 12 runs: from 5 s (5 atoms, 200 k-points, light settings) to 64 s (10 atoms, 128 k-points, spin-polarised, light settings) on 4 vCPUs, summing to 4.2 min.", "r²SCAN relaxation, 2 runs (5 atoms): 13 s (250 k-points, 5 steps) and 24 s (490 k-points, 4 steps) on 4 vCPUs.", "r²SCAN relaxation, 4 runs (5 atoms, 250 k-points, spin-polarised, 2 steps): 5 to 21 s each on 16 vCPUs, summing to 40 s.", "r²SCAN single point, 14 runs: from 8 s (5 atoms, 128 k-points, light settings) to 2.1 min (5 atoms, 1,152 k-points, spin-polarised) on 4 vCPUs (Intel Xeon), summing to 10 min.", "r²SCAN relaxation, 3 runs (5 atoms, spin-polarised, 5 steps): from 33 s (250 k-points) to 99 s (490 k-points) on 4 vCPUs (Intel Xeon), summing to 2.9 min.", "r²SCAN single point with band energies (5 atoms, 490 k-points, bands at 138 k-points, spin-polarised): 2.5 min on 4 vCPUs (Intel Xeon).", "Together these used 94 vCPU-minutes."]}}